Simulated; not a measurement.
{"material": "amorphous Y₃₅Al₂₅Zr₂₃Hf₁₇ oxide", "family": "amorphous high-κ oxides", "design": {"base": "Y", "second": "Zr", "second_percent": 23, "third": "Al", "third_percent": 25, "fourth": "Hf", "fourth_percent": 17, "nitrogen": 0}, "nominal_atomic_percent": {"Al": 9.26, "Hf": 6.3, "O": 62.96, "Y": 12.96, "Zr": 8.52}, "method": "One cell of this glass, which learned potentials quenched from the melt and DFT then relaxed. One cell's values scatter about the glass's. Springs kept the hot anions from pairing. So fast a quench leaves more disorder than a real glass has, and the composition may really crystallise or unmix. VASP then calculated the cells in r²SCAN+rVV10 at one k-point, without spin. A cell counts as relaxed if no force is over 0.15 eV/Å. A learned potential proposes how the ions follow a strain or a field, and directions in which it slides are pinned. That can leave one cell's modulus a fifth too high. The moduli are Voigt's averages, an upper bound. Neighbours are counted within 1.32 times the cation's usual distance to its three nearest anions, and their means are over the cations. The mean bond length averages each kind of bond's median. The formation energy is from the elements' crystals and molecules, whose runs had their own cutoff and k-meshes, with no correction. The electrons' responses are plain r²SCAN's. The spectrum is of independent electrons on a finer mesh, with the empty bands raised by HSE06's shift. Tauc's line is fitted where α is 30,000 to 200,000 per cm, and no gap is given where it ends well below the cells' lowest transitions. The index is at 633 nm, from ε∞ in a finite field, with that spectrum's dispersion.", "check_against_measurements": {"summary": "Against measurements on dense films and bulk glasses of oxides and oxynitrides, this method's mean error, and its root-mean-square error in a change, were: density 1% low and 5% (45 cases); Young's modulus 18% low and 21% (29 cases); index 1% high and 3% (34 cases); dielectric constant κ 3% low and 37% (76 cases); Tauc gap 13% low and 23% (31 cases, and 1 with no value). Over amorphous materials of all sorts, they were 1% high and 2% for 50 bond lengths, and 1% high and 13% for 53 coordination numbers. No formation energy or thermal conductivity was compared.", "properties": {"density": {"bar": "met", "least_change_taken_as_resolved": "12%"}, "Young's modulus": {"bar": "missed, with an error in a change of 21% (23% among films), against a bar of 11% and 64% for predicting no change", "least_change_taken_as_resolved": "26%"}, "refractive index": {"bar": "missed, with an error in a change of 4.1% among films, against a bar of 3.5% and 19% for predicting no change", "least_change_taken_as_resolved": "7%"}, "dielectric constant κ": {"bar": "missed, with an error in a change of 37% (45% among films), against a bar of 15% and 90% for predicting no change", "least_change_taken_as_resolved": "57%"}, "Tauc gap": {"bar": "missed, with an error in a change of 23%, against a bar of 9% and 39% for predicting no change", "least_change_taken_as_resolved": "26%"}, "mean bond length": {"bar": "missed, with an error in a change of 2.7% among films, against a bar of 2% and 22% for predicting no change", "least_change_taken_as_resolved": "4%"}, "mean coordination number": {"bar": "missed, with an error in a change of 13% (15% among films), against a bar of 10% and 69% for predicting no change", "least_change_taken_as_resolved": "17%"}}}, "atoms_in_the_cell": {"Al": 9, "Hf": 6, "O": 61, "Y": 13, "Zr": 8}, "density_g_per_cm3": 5.417, "youngs_modulus_gpa": 118.55, "mean_coordination": 5.722, "mean_bond_length_angstrom": 2.115, "formation_energy_ev_per_atom": -3.644, "bulk_modulus_gpa": 106.045, "shear_modulus_gpa": 45.121, "failures": [], "structure_from_the_learned_potential": {"cubic_cell_side_angstrom": 10.87, "positions_angstrom": {"Al": [[5.525, 6.902, 5.462], [2.389, 3.825, 8.344], [6.942, 6.823, 10.428], [9.444, 4.914, 5.32], [2.356, 4.704, 1.793], [3.802, 0.29, 8.739], [4.0, 5.739, 7.261], [0.633, 1.984, 8.632], [7.504, 5.751, 7.536]], "Hf": [[7.873, 0.5, 3.542], [1.063, 7.497, 1.135], [2.144, 1.951, 0.657], [0.629, 7.394, 4.358], [8.917, 8.331, 8.078], [8.478, 0.883, 8.74]], "O": [[0.088, 5.684, 0.574], [0.921, 1.125, 10.13], [0.694, 3.736, 8.994], [9.998, 3.776, 4.089], [9.919, 6.442, 8.433], [1.701, 7.731, 5.995], [7.449, 7.394, 1.202], [10.3, 1.109, 7.717], [5.203, 6.792, 10.476], [2.899, 6.405, 1.232], [5.216, 8.559, 5.924], [3.701, 1.416, 10.066], [5.85, 5.641, 6.866], [9.086, 1.654, 2.243], [7.844, 7.305, 6.784], [6.056, 2.593, 0.054], [7.517, 0.36, 10.666], [1.495, 2.572, 5.017], [8.498, 4.323, 1.394], [1.327, 5.585, 3.241], [6.198, 6.849, 3.793], [2.871, 3.841, 0.254], [3.953, 6.08, 5.434], [8.989, 2.554, 9.87], [1.336, 0.736, 2.065], [8.438, 10.118, 7.147], [8.281, 4.454, 6.587], [2.597, 9.878, 8.593], [1.439, 7.406, 9.631], [4.081, 4.368, 8.489], [10.334, 7.167, 2.603], [6.952, 1.497, 7.672], [1.87, 8.313, 3.055], [10.096, 8.748, 4.876], [10.351, 8.61, 0.404], [3.534, 7.302, 7.941], [10.86, 8.824, 7.666], [7.484, 5.479, 9.351], [9.376, 10.053, 9.496], [7.319, 9.705, 4.505], [3.428, 3.904, 2.965], [3.844, 1.234, 1.63], [0.875, 3.439, 1.815], [7.605, 8.213, 9.608], [4.184, 2.975, 5.601], [8.46, 9.85, 2.24], [5.033, 10.149, 9.58], [5.63, 5.166, 1.572], [3.706, 0.434, 4.277], [4.802, 9.444, 1.389], [2.144, 9.168, 0.522], [2.245, 2.111, 7.827], [4.286, 0.291, 7.04], [6.475, 3.744, 4.068], [10.819, 5.913, 5.75], [6.546, 1.322, 4.92], [8.687, 5.848, 3.94], [1.499, 10.641, 5.908], [2.171, 5.128, 7.162], [6.5, 1.193, 2.145], [9.593, 0.702, 4.723]], "Y": [[0.698, 9.745, 9.739], [2.905, 10.18, 2.496], [4.844, 2.225, 3.4], [9.775, 4.759, 9.881], [4.882, 4.35, 10.534], [4.906, 7.249, 1.873], [3.226, 9.08, 6.565], [3.631, 8.277, 9.912], [0.108, 1.918, 3.422], [2.494, 4.527, 4.852], [6.37, 10.448, 6.291], [8.321, 8.086, 3.564], [6.353, 3.096, 6.23]], "Zr": [[5.315, 0.501, 0.354], [7.937, 2.287, 0.772], [10.287, 5.039, 2.438], [10.405, 10.391, 6.106], [0.972, 6.838, 7.715], [2.852, 1.393, 5.843], [8.489, 9.278, 0.362], [7.073, 5.078, 2.876]]}}, "structure_relaxed_by_dft": {"cubic_cell_side_angstrom": 10.857, "positions_angstrom": {"Al": [[5.538, 6.892, 5.468], [2.394, 3.821, 8.361], [6.932, 6.811, 10.428], [9.433, 4.906, 5.319], [2.333, 4.699, 1.764], [3.798, 0.3, 8.721], [3.996, 5.728, 7.253], [0.627, 1.985, 8.622], [7.499, 5.74, 7.533]], "Hf": [[7.865, 0.502, 3.534], [1.062, 7.488, 1.123], [2.137, 1.951, 0.659], [0.647, 7.381, 4.352], [8.903, 8.313, 8.075], [8.468, 0.871, 8.731]], "O": [[0.107, 5.67, 0.572], [0.913, 1.125, 10.12], [0.682, 3.736, 8.98], [9.992, 3.774, 4.085], [9.898, 6.439, 8.439], [1.702, 7.716, 5.997], [7.458, 7.374, 1.206], [10.291, 1.101, 7.711], [5.195, 6.79, 10.478], [2.892, 6.384, 1.215], [5.223, 8.548, 5.931], [3.684, 1.402, 10.064], [5.847, 5.625, 6.861], [9.067, 1.677, 2.251], [7.833, 7.291, 6.766], [6.033, 2.609, 0.07], [7.503, 0.362, 10.645], [1.498, 2.573, 4.997], [8.497, 4.326, 1.375], [1.334, 5.577, 3.229], [6.197, 6.843, 3.794], [2.842, 3.844, 0.21], [3.955, 6.083, 5.429], [8.979, 2.544, 9.853], [1.322, 0.728, 2.06], [8.423, 10.105, 7.148], [8.28, 4.44, 6.591], [2.591, 9.878, 8.576], [1.435, 7.403, 9.626], [4.093, 4.354, 8.472], [10.33, 7.152, 2.606], [6.942, 1.499, 7.666], [1.91, 8.279, 3.051], [10.094, 8.734, 4.863], [10.335, 8.594, 0.409], [3.538, 7.292, 7.939], [10.842, 8.809, 7.652], [7.463, 5.468, 9.347], [9.363, 10.029, 9.484], [7.308, 9.697, 4.505], [3.411, 3.887, 2.93], [3.832, 1.23, 1.634], [0.87, 3.43, 1.799], [7.586, 8.197, 9.596], [4.173, 2.979, 5.581], [8.469, 9.843, 2.242], [5.037, 10.144, 9.547], [5.61, 5.171, 1.583], [3.711, 0.432, 4.275], [4.798, 9.433, 1.373], [2.142, 9.165, 0.521], [2.243, 2.11, 7.826], [4.283, 0.304, 7.028], [6.469, 3.752, 4.065], [10.807, 5.911, 5.744], [6.544, 1.333, 4.91], [8.683, 5.84, 3.944], [1.496, 10.62, 5.883], [2.176, 5.115, 7.164], [6.493, 1.189, 2.135], [9.582, 0.7, 4.717]], "Y": [[0.701, 9.737, 9.728], [2.895, 10.173, 2.496], [4.842, 2.227, 3.392], [9.754, 4.746, 9.884], [4.87, 4.372, 10.524], [4.868, 7.244, 1.895], [3.229, 9.064, 6.554], [3.641, 8.281, 9.901], [0.104, 1.909, 3.422], [2.507, 4.516, 4.84], [6.357, 10.445, 6.285], [8.317, 8.08, 3.57], [6.334, 3.095, 6.23]], "Zr": [[5.304, 0.499, 0.35], [7.915, 2.285, 0.766], [10.274, 5.032, 2.437], [10.386, 10.371, 6.102], [0.968, 6.823, 7.706], [2.842, 1.387, 5.838], [8.473, 9.265, 0.364], [7.068, 5.085, 2.868]]}}, "run_times": ["melt and quench on the learned potential PET-MAD-S 1.6 (with VASP's single points, to correct its pressure), 6 runs (97 to 100 atoms): 4,415 to 8,133 s each on 4 vCPUs (AMD EPYC).", "r²SCAN+rVV10 relaxation in VASP, 6 runs (97 to 100 atoms): 164 to 523 s each on 16 vCPUs (AMD EPYC, Intel Xeon).", "r²SCAN response to a field in VASP, 4 runs (97 to 100 atoms): 759 to 1,143 s each on 16 vCPUs (AMD EPYC, Intel Xeon).", "r²SCAN+rVV10 force constants in VASP, 4 runs (97 to 100 atoms): 257 to 779 s each on 16 vCPUs (AMD EPYC, Intel Xeon).", "r²SCAN+rVV10 elastic constants in VASP, 6 runs (97 to 100 atoms): 612 to 1,409 s each on 16 vCPUs (AMD EPYC, Intel Xeon).", "HSE06 levels in VASP, 4 runs (97 to 100 atoms): 126 to 262 s each on 16 vCPUs (AMD EPYC, Intel Xeon).", "r²SCAN optical spectrum in VASP, 4 runs (97 to 100 atoms): 377 to 859 s each on 16 vCPUs (AMD EPYC, Intel Xeon)."]}